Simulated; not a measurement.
{"formula": "Li3AgAt4", "space_group": "I-42m", "property": "band gap", "method": {"name": "HSE06, without phonons or spin–orbit coupling, but for the values that name the coupling", "program": "dft", "known_error": "We have no test against measurement on compounds of At, and in our tests on ten ionic halides to which it gave 4 to 6 eV, HSE06 was 1.1 to 2.6 eV narrower than the measured band gap."}, "notes": ["The change that spin–orbit coupling makes to the gap is from HSE06 made self-consistent with it.", "The remaining notes are on the crystal's structure and ground state.", "Nearly all the compounds of At from which the hull is built are copies of like elements' compounds, so a missing competing phase is likelier than usual.", "Spin–orbit coupling, left out unless a result names it, is strong in At. In our r²SCAN tests it raised four astatides' formation energies by 0.2 eV per At atom, lowered KAtF₄'s by as much, and narrowed the astatides' gaps by up to 0.9 eV."], "values": {"band_gap_eV": 3.28, "gap_type": "direct", "valence_top_at": "Γ", "conduction_bottom_at": "Γ", "least_direct_gap_eV": 3.28, "band_gap_with_spin_orbit_eV": 2.37, "least_direct_gap_with_spin_orbit_eV": 2.37}, "structure": {"cell": {"a": 6.592, "c": 13.171}, "sites": [["Li", "2a", 0, 0, 0], ["Li", "4d", 0, 0.5, 0.25], ["Ag", "2b", 0, 0, 0.5], ["At", "8i", 0.2444, 0.2444, 0.1275]], "relaxed_in": "r²SCAN+rVV10", "starting_structure": "a guess, made by putting other elements into another crystal's structure, with its cell estimated from like compounds, by learned potentials and a fit to DFT's volumes"}, "ground_state": {"method": "r²SCAN+rVV10", "program": "dft", "energy_above_hull_meV_per_atom": 26, "band_gap_eV": 2.79, "band_gap_with_spin_orbit_eV": 2.0, "magnetic_order": "none"}, "run_times": {"this_property": ["HSE06 single point with band energies (8 atoms, 32 k-points, bands at 3 k-points): 62 s on 16 vCPUs (Intel Xeon).", "HSE06 single point (8 atoms, 16 k-points): 21 s on 16 vCPUs (Intel Xeon).", "HSE06+SOC single point (8 atoms, 16 k-points): 1.9 min on 16 vCPUs (Intel Xeon).", "Together these used 53 vCPU-minutes."]}}